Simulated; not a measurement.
{"step": "Rh(EtCp)(cod)* + O* → Rh(cod)* + cyclo[C(CH2CH3)(O)CHCHCHCH]*", "covered_by": "O*, 12 in the cell, or 7.6 a nm²", "abbreviations": {"EtCp": "ethylcyclopentadienyl, C7H9", "cod": "1,5-cyclooctadiene, C8H12"}, "face": "Rh(111)", "about": "Part of a network of reactions for the thermal atomic layer deposition of Rh on itself. The slab was cut from the crystal at rev-vdW-DF2's lattice (a = 3.811 Å), and is 6.6 Å thick, with its lowest 50% of atoms held. In rev-vdW-DF2's tests of this slab with Cl, CO and an adatom, a finer k-mesh than the energies' moved an energy of adsorption by up to 0.01 eV (0.6%), a wider cell (where the site was the same) by 0.04 eV (2.1%), and more held layers by 0.06 eV (3.0%), where the percentages are of those energies' mean size. The clean slab has no moment in rev-vdW-DF2, but r²SCAN+rVV10 has a magnetic state that is 3 meV an atom lower, which isn't used.", "method": "Plane-wave PAW DFT in our DFT code. rev-vdW-DF2 made the structures and vibrations, from starts that learned potentials proposed, and r²SCAN+rVV10, optB88-vdW and RPBE are single points on those structures. optB88-vdW is close kin to rev-vdW-DF2, so their agreement shows little. RPBE has no dispersion, so it binds large fragments too weakly, to the slab and to each other. A star marks what is adsorbed. Energies are electronic, with no zero-point energy unless they say so. PET-MAD ran with D3 dispersion. The slab is Rh100, with its lowest 50 atoms held, in a cell of 1.57 nm² by 27.5 Å, with a dipole correction. Its k-mesh is 2×2 shifted for structures and 3×3 for energies, which are extrapolated from a Gaussian smearing of 0.2 eV. Each energy had a search for lower electronic states. rev-vdW-DF2's also tested for a magnet, and the other methods have spin only where it found one. In a bond or a structure the slab's atoms are marked (s) and the layer's (l), and z is from the slab's highest atom under the layer alone. Atoms count as bonded within 1.22 times the sum of their covalent radii plus 0.1 Å, and hollows of different stacking aren't told apart. Wavenumbers are with the slab held still, so by the reduced mass the stretch of a bond to one of its atoms is too low, by up to about half where that atom is much the lighter. The layer is held still too, so the stretch of a heavy atom's bond to one of its light atoms can be several times too low. The layer's copies are spectators, and whatever the equation names is added to them. Every structure has that same count, which stay whole on the slab but are arranged anew, and its energy is taken against the layer alone, as its own search arranged it, which needn't be the lowest way. What is added can squeeze the spectators into the rest of a small cell, which can cost more than on a wide face at this coverage. Only a metal atom that is added, bare or in a complex, may bond to spectators, and not if one of its ligands is their like. Any other bond to one counts as another species, and so as another step. Whether such a layer would form, or last at a process's temperature, isn't tested here. Each reactant and product is at its lowest found, in a cell of its own with the whole layer. But Rh(EtCp)(cod)* was sought by landing the free molecule, so a lower form may lie behind a barrier. A path may pass through such a form, and the values still count from the given one.", "the_layer_alone_in_rev-vdW-DF2": {"copies_by_their_bonds": {"O to 3 Rh": 12}}, "search": "The learned potential PET-MAD began 64 scans, tried tops in 96 further arrangements of the spectators, and refined the lowest. DFT tried 3 of its lowest paths, and a lower one may exist. Moves between sites, of the spectators too, are taken to be faster than the step.", "known_errors": ["Against 15 barriers of small molecules on Ru, Rh, Ir and NiAl, derived from measurements (three are those of functionals that match molecular beams, one of them RPBE), the mean absolute error was 0.41 eV (46% of the mean size) in rev-vdW-DF2, 0.50 (55%) in r²SCAN+rVV10, 0.35 (39%) in optB88-vdW and 0.16 (18%) in RPBE. On average rev-vdW-DF2 put the 7 from the gas 0.56 eV (77%) too low, the 5 splittings on the surface 0.29 eV (31%) too low and the 3 recombinations 0.28 eV (22%) too high. In rev-vdW-DF2, 29 differences between them of over 0.2 eV (0.87 on average) were 58% off, and 86% had the right sign. So rev-vdW-DF2 missed our pass mark (0.2 eV and 25%, with differences under 50% off and 85% right in sign). RPBE met it. Trends between faces are barely tested. No measured case had a halogen, a precursor or a large ligand, or was on Mo or a silicide.", "In all 26 whole reactions that were checked against tabulated enthalpies (of metal halides, carbonyls and RuO₄), all four methods put the way from the gaseous precursor to the film too far uphill, by a mean 1.6 to 1.9 eV a molecule (47% to 57% of the mean size). Their spread doesn't show this error, and how it's shared among the steps is unknown.", "That check is of clean faces. Among spectators only two values were checked, water's binding among O on Ru and CO's barrier to burning among O on Rh (with 0.44 of a layer, against the measured 0.5), and the mean absolute error was 0.18 eV (20% of the mean size) in rev-vdW-DF2, 0.33 (37%) in r²SCAN+rVV10, 0.18 (21%) in optB88-vdW and 0.27 (30%) in RPBE. These are too few for a pass.", "A lower arrangement may exist. A fragment that is no step's reactant has seldom had such a start.", "Of 161 random states and tops on covered faces, a search twice as long from another seed found one lower by over 0.1 eV for 29 (18%), by 1.12 eV at most, and only a higher one for 25. It found one for 1 of the 2 that had none.", "In 14 random cases with no spin in the narrower cells, VASP's r²SCAN+rVV10 gave the saddles' heights over their two ends within 0.008 eV of this program's on average (1.0% of their mean size), and 0.04 eV at worst."], "outcome": "The top is a saddle that was converged on DFT's forces, with a negative curvature along its mode. DFT relaxations from its two sides gave the structures before and after it. Those could stop at 0.05 eV/Å, so either may be a shelf and no true minimum. It's the highest point of a path of several stages, not all of which DFT followed.", "top_above_the_reactants_eV": {"covered": {"rev-vdW-DF2": 2.13, "r²SCAN+rVV10": 2.39, "optB88-vdW": 2.21, "RPBE": 2.32, "range": "0.26 eV, 11% of their mean size (0.26 eV without RPBE)"}}, "rates": {"about": "By transition-state theory, at kT/h over the highest in free energy of the top and the two sides, with no tunnelling, diffusion or count of equivalent paths. Where two fragments meet, a constant is per site, and is to be multiplied by both coverages. The adsorbate's atoms vibrate harmonically on a rigid slab, with imaginary modes and those under 50 cm⁻¹ raised to that, which understates the entropy of what is loosely bound. They leave out the layer's own vibrations and the entropy of its arrangements. The products apart have no energy here, so no rise to them is counted.", "°C": [200, 300, 400], "forward": {"rev-vdW-DF2_zero_point_change_to_the_top_eV": -0.05, "rev-vdW-DF2_prefactor_over_the_top_at_300_°C_per_s": "4.2e+12", "log10_rate_constant_per_s": {"rev-vdW-DF2": [-9.6, -5.7, -2.9], "r²SCAN+rVV10": [-12.3, -8.0, -4.9], "optB88-vdW": [-10.4, -6.3, -3.5], "RPBE": [-11.5, -7.3, -4.3], "range": [2.7, 2.3, 2.0], "range_without_RPBE": [2.7, 2.3, 2.0]}}}, "in_rev-vdW-DF2": {"apart": {"Rh(EtCp)(cod)*": "it lies clear of the slab", "O*": "O to 3 Rh"}, "along_the_path": {"before": {"eV_against_the_top_on_the_structures_mesh": -0.23, "parting_Rh1–C14_Å": 2.15, "forming_C9–O38_Å": 2.73, "bonded": "C to 1 Rh; O to 1 Rh"}, "top": {"eV_against_the_top_on_the_structures_mesh": 0.0, "parting_Rh1–C14_Å": 2.14, "forming_C9–O38_Å": 2.02, "bonded": "C to 1 Rh; O to 1 Rh"}, "after": {"eV_against_the_top_on_the_structures_mesh": -0.89, "parting_Rh1–C14_Å": 2.29, "forming_C9–O38_Å": 1.4, "bonded": "C to 1 Rh (×2); O to 1 Rh"}}, "at_the_top": {"bonds_to_the_slab_Å": {"C16–Rh(s)": [2.27], "O38–Rh(s)": [1.8]}, "own_bonds_Å": {"C2–C6": 1.52, "Rh1–C9": 2.47, "C6–C9": 1.5, "Rh1–C10": 2.26, "C9–C10": 1.45, "Rh1–C12": 2.21, "C10–C12": 1.42, "Rh1–C14": 2.14, "C12–C14": 1.43, "Rh1–C16": 2.44, "C9–C16": 1.49, "C14–C16": 1.47, "Rh1–C18": 2.17, "Rh1–C20": 2.16, "C18–C20": 1.41, "C20–C22": 1.51, "C22–C25": 1.54, "Rh1–C28": 2.18, "C25–C28": 1.52, "Rh1–C30": 2.15, "C28–C30": 1.41, "C30–C32": 1.51, "C18–C35": 1.52, "C32–C35": 1.54}, "bader_charge_e": 0.03, "bader_charges_e": {"Rh1": 0.47, "C2": 0.03, "C6": 0.06, "C9": 0.07, "C10": -0.07, "C12": -0.05, "C14": -0.14, "C16": -0.14, "C18": -0.07, "C20": -0.09, "C22": 0.05, "C25": 0.06, "C28": -0.1, "C30": -0.07, "C32": 0.06, "C35": 0.05, "O38": -0.64}, "work_function_eV": {"the_layer_alone": 6.37, "with_it": 4.61}, "wavenumbers_cm-1": "316i 19 29 36 49 60 64 67 87 113 149 160 174 180 204 219 232 242 264 302 314 323 343 359 384 421 433 461 486 499 544 557 586 651 668 677 739 744 758 774 799 811 812 827 843 853 866 872 879 903 939 961 964 971 975 979 991 1019 1042 1050 1055 1059 1071 1129 1142 1161 1171 1199 1206 1213 1226 1231 1243 1282 1289 1317 1319 1322 1327 1354 1359 1363 1369 1387 1407 1419 1424 1440 1445 1454 1464 1468 1476 2896 2900 2903 2937 2952 2960 2963 2963 2975 2987 2996 2999 3005 3020 3023 3029 3031 3037 3121 3133 3145", "to_the_nearest_spectators_Å": ["H8–O(l) 2.06", "H15–O(l) 2.06", "H17–O(l) 2.50"], "structure_Å": "Rh1 0.00 0.00 4.53; C2 -0.05 -4.06 4.39; H3 0.39 -3.64 5.31; H4 -0.80 -4.81 4.69; H5 0.74 -4.57 3.82; C6 -0.71 -2.98 3.54; H7 -1.50 -2.46 4.11; H8 -1.24 -3.45 2.69; C9 0.23 -1.93 3.01; C10 1.44 -1.53 3.69; H11 2.06 -2.20 4.28; C12 1.81 -0.22 3.27; H13 2.75 0.29 3.48; C14 0.71 0.32 2.54; H15 0.64 1.35 2.20; C16 -0.23 -0.76 2.22; H17 -1.32 -0.57 2.21; C18 -0.07 2.08 5.11; H19 0.58 2.62 4.41; C20 -1.34 1.69 4.64; H21 -1.58 1.96 3.60; C22 -2.53 1.34 5.49; H23 -3.26 0.82 4.85; H24 -3.04 2.26 5.84; C25 -2.17 0.43 6.69; H26 -1.90 1.03 7.57; H27 -3.07 -0.15 6.98; C28 -1.05 -0.54 6.36; H29 -1.35 -1.59 6.24; C30 0.31 -0.30 6.63; H31 0.96 -1.18 6.75; C32 0.87 0.98 7.21; H33 0.74 0.99 8.31; H34 1.96 0.97 7.04; C35 0.27 2.26 6.58; H36 1.00 3.08 6.68; H37 -0.62 2.57 7.13; O38 1.12 -3.20 1.71; Rh(s) -0.21 -0.76 -0.05; Rh(s) 1.09 -3.09 -0.09; O(l) -1.56 -4.69 1.09; O(l) 1.04 3.08 1.17; O(l) -2.87 -2.22 1.15"}}, "notes": ["Rh(EtCp)(cod)* is bound differently on the clean face (C to 1 Rh (×2)), so the two faces' values are of unlike states.", "Some of the clean face's values are from a cell of another width.", "The clean face's top is no saddle."], "doubts": ["Some of these results are doubtful; see the notes after them."], "notes_on_the_results": {"doubts": ["Rh(EtCp)(cod)* has no bond to the surface, but a Bader charge of +0.60 e in rev-vdW-DF2. The energy of such a transfer of charge depends on the cell's area, and these functionals tend to overstate it.", "Past the top the new bond has formed, but the products are still joined. DFT didn't follow the rest of the way, so the barrier may be too low."]}, "run_times": ["a search for a fragment's layers with the learned potential PET-MAD (133 atoms): 1,316 s on 16 vCPUs (AMD EPYC).", "anneals by molecular dynamics, and relaxations with a learned potential, and not DFT (112 atoms): 91 s on one shared H100.", "relaxations with a learned potential, and not DFT (112 atoms): 1 s on one shared H100.", "rev-vdW-DF2 relaxation of a slab in our DFT code, 5 runs (112 atoms): 83 to 175 s each on 16 vCPUs (AMD EPYC, Intel Xeon).", "rev-vdW-DF2 single point on a slab in our DFT code, with a search for lower electronic states, 4 runs (112 to 150 atoms): 72 to 2,227 s each on 16 vCPUs (AMD EPYC, Intel Xeon).", "a search for a fragment's poses with the learned potential PET-MAD (137 atoms): 1,999 s on 16 vCPUs (Intel Xeon).", "a search for a step's saddles with the learned potential PET-MAD, 2 runs (138 to 150 atoms): 8,661 to 10,165 s each on 16 vCPUs (Intel Xeon).", "a search for a fragment's poses among spectators with the learned potential PET-MAD (149 atoms): 490 s on 16 vCPUs (AMD EPYC).", "rev-vdW-DF2 search for a saddle and its ends in our DFT code, with the learned potential PET-MAD choosing the steps (150 atoms): 34,894 s on 16 vCPUs (Intel Xeon).", "r²SCAN+rVV10 single point on a slab in our DFT code, with a search for lower electronic states, 2 runs (112 to 150 atoms): 408 to 687 s each on 16 vCPUs (AMD EPYC, Intel Xeon).", "optB88-vdW single point on a slab in our DFT code, with a search for lower electronic states, 2 runs (112 to 150 atoms): 104 to 307 s each on 16 vCPUs (AMD EPYC, Intel Xeon).", "RPBE single point on a slab in our DFT code, with a search for lower electronic states, 2 runs (112 to 150 atoms): 100 to 164 s each on 16 vCPUs (AMD EPYC, Intel Xeon).", "rev-vdW-DF2 force constants of an adsorbate by finite differences in our DFT code, 7 runs (150 atoms): 1,812 to 3,414 s each on 16 vCPUs (Intel Xeon)."]}